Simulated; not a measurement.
{"formula": "YSc2N3", "space_group": "P-3m1", "property": "point defect", "of": {"defect": "Y vacancy"}, "method": {"name": "HSE06 supercell at one k-point, with the atoms held where r²SCAN left them after a search in PBEsol, and corrected for its size", "program": "VASP 6.6.1, with our DFT code for the band gap and the permittivities, and pydefect 0.10.1 for the correction"}, "notes": ["At a charge of −1 or above, the vacancy's holes can bond the anions around it in many ways. So further starting structures brought those anions together, or moved one towards the empty site. The most promising new structures, if any, were also relaxed in r²SCAN, and count where it finds them clearly lower. A still lower one isn't ruled out.", "Only the nearest neighbours are listed, so longer bonds may be left out."], "caution": "Some of these results are doubtful; see the notes after them.", "structure": {"cell": {"a": 3.278, "c": 8.029}, "sites": [["Y", "1a", 0, 0, 0], ["Sc", "2d", "1/3", "2/3", 0.3404], ["N", "1b", 0, 0, 0.5], ["N", "2d", "1/3", "2/3", 0.8198]], "relaxed_in": "r²SCAN", "starting_structure": "a calculated one from the Open Quantum Materials Database"}, "values": {"host_band_gap_eV": 0.91}, "ground_state": {"method": "r²SCAN", "program": "our DFT code", "energy_above_hull_meV_per_atom": 54, "magnetic_order": "none"}, "notes_on_the_results": {"notes": ["Charges from +3 to −3 were calculated, in a supercell of 54 atoms whose images lie 9.8 Å apart. There, at one mean-value k-point, away from Γ, VASP relaxed 28 defect structures with PBEsol, and then, with r²SCAN, the best at each charge that the defect held. A relaxation stops, often at its first step in the second functional, once it is predicted to gain under 4 meV more in the first or 8 meV in the second, and that gain is counted. One that runs out of steps may have up to 50 meV left. The size correction (after Kumagai and Oba) uses a static permittivity of 59.", "VASP then ran HSE06 on seven of the defect's structures and on the perfect cell, with the atoms held. Those are the states that were stable in r²SCAN or might become so, and the hybrid hasn't tested any other charge. The valence-band top is the perfect cell's highest level, moved by r²SCAN's step from its k-point to the true top, and the gap of 0.9 eV is HSE06's by our DFT code.", "As the Fermi level rises through the gap, the defect's charge goes from +3 to −3. (+3/−3) lies 0.32 eV above the valence-band top and 0.59 eV below the conduction-band bottom. It takes more than one electron at once (negative U), and there the charge +2 lies 0.51 eV higher, +1 lies 0.82 eV higher, 0 lies 0.94 eV higher by a hydrogen-like estimate, −1 lies 0.62 eV higher by a hydrogen-like estimate and −2 lies 0.31 eV higher by a hydrogen-like estimate.", "Counting from the valence-band top, the study from r²SCAN's energies, in the same gap, has (+3/−3) at 0.20 eV.", "At a charge of −3, its 6 nearest N (at first 2.38 Å away) move about 0.15 Å outwards. At a charge of +3, one N atom nearby moves 2.0 Å, and then has 2 N at 1.34 Å.", "At a charge of +3, HSE06 leaves a force of 1.3 eV/Å, net of any in the perfect cell, on an atom, so that state might gain up to some tenths of an eV by relaxing.", "The remaining notes are on the crystal's structure and ground state.", "In r²SCAN, a gap as narrow as this crystal's is often half the real one, or less."], "on_the_method": {"known_error": "This sort of defect wasn't checked systematically, but donors' levels deeper than 0.1 eV were 0.3 eV from measured ones on average, and anion vacancies' 0.5 eV."}}, "run_times": {"this_property": ["Our DFT code, r²SCAN single point (6 atoms, 144 k-points): 7 s on 4 vCPUs (Intel Xeon Platinum 8488C).", "Our DFT code, HSE06 single point with band energies (6 atoms, 243 k-points, bands at 1 k-point): 19 s on 16 vCPUs (AMD EPYC).", "Our DFT code, r²SCAN single point with band energies (6 atoms, 243 k-points, bands at 4 k-points): 4 s on 4 vCPUs (Intel Xeon 6975P-C).", "Our DFT code, r²SCAN DFPT Γ-point phonons, permittivity and Born charges with their ground state (6 atoms, 400 k-points, 1,176-point k-mesh for the density and further k-points of its own for the field's response): 26 s on 16 vCPUs (AMD EPYC).", "pydefect, finite-size charge corrections, 41 runs: 2 to 4 s each on 4 vCPUs, summing to 96 s.", "Its runs, timed or not, include those on the perfect crystal, and the semilocal search for the defect's structures."]}}